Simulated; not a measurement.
{"formula": "MgCoF6", "space_group": "R-3", "property": "electric field gradients and quadrupole couplings", "method": {"name": "r²SCAN+U (U = 2.3 eV on Co)", "program": "dft", "known_error": "In our tests on 74 crystals, none a known magnet or with a U, 83 quadrupole couplings lay typically 10% from the measured ones, but small ones can be far off, and in four salts with nearly degenerate d orbitals Fe's Mössbauer splittings were mostly 1.6 to 3 times too large."}, "notes": ["The gradients are for atoms at rest. Vzz is the tensor's principal value of largest size. A coupling is the size of eQVzz/h, for the isotope's tabulated quadrupole moment Q (Stone, IAEA, INDC(NDS)-0833, 2021).", "The gradients are those of the magnetic state, whose order, uneven filling of the orbitals or slight distortion can give a site a gradient or an asymmetry that the structure's symmetry forbids. Where it makes a site's atoms differ, the largest is given. An NQR line leaves out the hyperfine field of that order, which would split it.", "The remaining notes are on the crystal's structure and ground state.", "In our tests on five chlorides and bromides, the gap in r²SCAN with a U was up to 1.5 eV too narrow. We have tested no fluoride, whose gap may be several eV too narrow.", "r²SCAN+U can choose the wrong magnetic order, or give one to a crystal that really has none."], "caution": "The crystal's structure or ground state is in some doubt; see the notes after the results.", "structure": {"cell": {"a": 4.889, "c": 12.969}, "sites": [["Mg", "3a", 0, 0, 0], ["Co", "3b", 0, 0, 0.5], ["F", "18f", 0.0223, 0.382, 0.2456]], "relaxed_in": "r²SCAN+U (U = 2.3 eV on Co)", "starting_structure": "a calculated one from the Materials Project"}, "values": {"sites": {"Mg": {"Vzz_1e21_V_per_m2": -0.13, "asymmetry": 0.0, "isotope": "25Mg", "quadrupole_coupling_size_MHz": 0.627, "highest_NQR_line_MHz": 0.188}, "Co": {"Vzz_1e21_V_per_m2": 14.1, "asymmetry": 0.0, "Vzz_axis": "along c", "isotope": "59Co", "quadrupole_coupling_size_MHz": 143, "highest_NQR_line_MHz": 30.6}, "F": {"Vzz_1e21_V_per_m2": 19.2, "asymmetry": 0.06}}}, "ground_state": {"method": "r²SCAN+U", "program": "dft", "energy_above_hull_meV_per_atom": 0, "magnetic_order": "antiferromagnetic", "kind_of_order_is_decided_in_this_method": false}, "notes_on_the_results": {"notes": ["By Löwdin's projections, Co's d orbitals hold 6.78 electrons, and dxy + dx²−y² − (dxz + dyz)/2 − dz² is +0.43, with z along the axis of Vzz. These counts move charge from anions to cations, so they compare only between sites with like neighbours, and to about 0.03 electron. A positive imbalance makes Vzz more positive, but uneven p orbitals, which aren't counted, often outweigh it.", "The remaining notes are on the crystal's structure and ground state.", "The magnetic order is undecided, since the lowest states are too close to rank with confidence.", "The gap depends on the order: in r²SCAN+U and on the same k-points, another state, with a net moment of 1.0 μB per formula unit, has a gap that is 0.16 eV narrower.", "The electrons with a U may settle in several states, and this is the lowest that a search found in this cell."]}, "run_times": {"this_property": ["r²SCAN+U single point with electric field gradients (16 atoms, 216 k-points, spin-polarised): 30 s on 16 vCPUs (AMD EPYC).", "r²SCAN+U single point (16 atoms, 216 k-points, spin-polarised): 37 s on 16 vCPUs (AMD EPYC).", "Together these used 18 vCPU-minutes."]}}